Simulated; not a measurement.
{"formula": "La2NiGe2", "space_group": "C2/m", "property": "relaxed structure and formation energy", "method": {"name": "r²SCAN", "program": "dft", "known_error": "On alloys and other crystals with few anions or none in our tests, it missed measured formation enthalpies by 0.05 eV per atom and volumes by 1.5% on average. Its competing phases and elements may have used any of our builds. Put on one zero, their energies agreed within 0.13 meV per atom in nine of ten, but about one magnetic run in fifty ended in another state."}, "notes": ["A learned potential took the relaxation's first steps, and DFT finished it. No distortion of lower symmetry was looked for, except any that an order of spins or orbitals brings, so the crystal may be unstable against one.", "The hull is built from a list of measured and predicted phases of these elements, in the same method. Most of those were relaxed by a learned potential and then loosely by DFT, which in a few left the potential's cell as it was.", "In our tests the cohesive energies of 22 transition metals missed by 0.4 eV per atom on average, and a compound carries its elements' errors in proportion.", "The states at the Fermi level are averaged over about 0.1 eV.", "A label such as La1 counts that element's sites, in the structure's order.", "The formation energy is relative to double hcp La, ferromagnetic fcc Ni and diamond Ge.", "Our list of phases has no other structure of this formula, so none was compared."], "values": {"formation_energy_eV_per_atom": -0.83, "energy_above_hull_meV_per_atom": 23, "cohesive_energy_eV_per_atom": 4.88, "band_gap_eV": 0.0, "states_at_fermi_level_per_eV_per_atom": 0.37, "unenhanced_sommerfeld_coefficient_mJ_per_K2_per_mol_of_atoms": 0.87, "density_g_per_cm3": 6.83, "volume_Å3_per_atom": 23.41, "magnetic_order": "none", "dimensions_of_bonding": 3, "is_polar": false, "nearest_neighbours_Å": {"Ni–Ge": 2.45, "La–Ni": 2.98, "La–Ge": 3.02}, "neighbours": {"La1": "2 Ni at 2.98 Å, 6 Ge at 3.02 to 3.30 Å and 4 La (2 at 3.69, 1 at 3.93 and 1 at 3.99 Å)", "La2": "7 Ge at 3.11 to 3.35 Å, 4 Ni (1 at 3.17, 1 at 3.29 and 2 at 3.31 Å) and 1 La at 3.99 Å", "Ni": "3 Ge (2 at 2.45 and 1 at 2.48 Å) and 6 La at 2.98 to 3.31 Å", "Ge1": "2 Ni at 2.45 Å, 1 Ge at 2.56 Å and 6 La at 3.02 to 3.35 Å", "Ge2": "1 Ni at 2.48 Å, 1 Ge at 2.63 Å (Ni–Ge–Ge 110°) and 7 La at 3.14 to 3.30 Å"}, "lowest_mixture_of_other_formulas": [{"formula": "La3Ni2Ge4", "space_group": "C2/m", "share_of_atoms": 0.36, "formation_energy_eV_per_atom": -0.847, "structure_is_from": "Alexandria"}, {"formula": "LaNiGe", "space_group": "I4_1md", "share_of_atoms": 0.36, "formation_energy_eV_per_atom": -0.765, "structure_is_by_analogy": true}, {"formula": "La4Ge3", "space_group": "I-43d", "share_of_atoms": 0.28, "formation_energy_eV_per_atom": -0.974, "structure_is_by_analogy": true}], "energy_above_that_mixture_meV_per_atom": 23}, "structure": {"cell": {"a": 11.19, "b": 4.272, "c": 11.079, "beta": 117.86}, "sites": [["La", "4i", 0.103, 0, 0.3968], ["La", "4i", 0.2924, 0, 0.8589], ["Ni", "4i", 0.4532, 0, 0.1948], ["Ge", "4i", 0.0425, 0, 0.9112], ["Ge", "4i", 0.3901, 0, 0.3813]], "relaxed_in": "r²SCAN", "before_relaxation": {"source": "a calculated one from the Alexandria database", "space_group": "C2/m", "cell": {"a": 11.183, "b": 4.291, "c": 11.129, "beta": 118.07}, "sites": [["La", "4i", 0.1021, 0, 0.3971], ["La", "4i", 0.2923, 0, 0.8583], ["Ni", "4i", 0.4501, 0, 0.1934], ["Ge", "4i", 0.043, 0, 0.9116], ["Ge", "4i", 0.3872, 0, 0.381]]}}, "notes_on_the_results": {"notes": ["No lower state came from starting with parallel or opposed spins."]}, "run_times": {"relaxation_and_ground_state": ["The learned potential PET-OMat, first guess at the structure, which DFT may not use (10 atoms): 9 s on 4 vCPUs (AMD EPYC).", "r²SCAN single point, 3 runs (10 atoms): from 18 s (128 k-points, light settings) to 33 s (40 k-points, spin-polarised) on 4 vCPUs (Intel Xeon), summing to 76 s.", "r²SCAN single point, 9 runs: from 5 s (10 atoms, 128 k-points, spin-polarised, light settings) to 70 s (20 atoms, 64 k-points, spin-polarised, light settings) on 16 vCPUs, summing to 2.6 min.", "r²SCAN relaxation (10 atoms, 200 k-points, 7 steps): 13 s on 16 vCPUs (AMD EPYC).", "r²SCAN single point with band energies (10 atoms, 240 k-points, bands at 283 k-points): 15 s on 16 vCPUs (AMD EPYC).", "Together these used 55 vCPU-minutes."]}}